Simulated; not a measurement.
{"formula": "ZnScGaO4", "space_group": "R3m", "property": "Bader charges", "method": {"name": "r²SCAN, with Bader's analysis of the density", "program": "our DFT code", "known_error": "In our tests on over 100 crystals, our DFT code's and VASP's mean charges of an element differed by 0.01 e in the median, and by about 0.3 e at most, in perchlorates, where our DFT code's match a calculation with all the electrons."}, "notes": ["Sites are numbered by element in the order of the structure's list, and are given only where an element's atoms differ by 0.05 e or more.", "A Bader charge is not an oxidation state: in a salt it's usually smaller, and in an alloy it also counts how the atoms share the space.", "Our own script averages the atoms' charges, and gives any maximum of the density on a bond between two like atoms of a non-metal or metalloid to those atoms.", "The remaining notes are on the crystal's structure and ground state.", "The gap in r²SCAN is typically 20 to 30% too narrow, by our tests."], "structure": {"cell": {"a": 3.271, "c": 25.517}, "sites": [["Zn", "3a", 0, 0, 0], ["Sc", "3a", 0, 0, 0.2169], ["Ga", "3a", 0, 0, 0.4347], ["O", "3a", 0, 0, 0.102], ["O", "3a", 0, 0, 0.3575], ["O", "3a", 0, 0, 0.5113], ["O", "3a", 0, 0, 0.9234]], "relaxed_in": "r²SCAN", "starting_structure": "a calculated one, made by putting other elements into a structure from the Materials Project or the Crystallography Open Database and relaxing it with the learned potential PET-OMat"}, "values": {"mean_charges_e": {"Zn": 1.31, "Sc": 2.12, "Ga": 1.99, "O": -1.35}, "charges_of_unlike_sites_e": {"O1": -1.35, "O2": -1.31, "O3": -1.38, "O4": -1.38}, "mean_basin_volumes_Å3": {"Zn": 10.3, "Sc": 8.5, "Ga": 7.8, "O": 13.1}}, "ground_state": {"method": "r²SCAN", "program": "our DFT code", "energy_above_hull_meV_per_atom": 36, "magnetic_order": "none"}, "run_times": {"this_property": ["Our DFT code, r²SCAN single point with Bader charges (7 atoms, 578 k-points): 11 s on 4 vCPUs (AMD EPYC)."]}}